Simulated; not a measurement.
{"formula": "V2RhC", "space_group": "P6_3/mmc", "property": "vacancy", "of": {"defect": "C vacancy", "charge": 0}, "method": {"name": "r²SCAN supercell, relaxed in a fixed cell", "program": "dft", "known_error": "In 25 pure metals the vacancy's energy was 0.3 eV from the measured one on average and up to 1.1 eV off; no alloy or metallic compound was checked, and of magnetic compounds only two oxides, whose O vacancies were 0.3 and 0.9 eV too high."}, "notes": ["It is in a supercell of 96 atoms that repeats every 9.9 Å.", "In the compound the chemical potential of C is at most its element's, and wherever it is lower, the vacancy costs less by as much."], "caution": "Some of these results are doubtful; see the notes after them.", "values": {"formation_energy_with_its_atom_put_in_its_element_eV": 2.21, "the_same_with_no_atom_moved_eV": 2.33, "element_as": "graphite (space group P6_3/mmc)", "change_of_net_moment_muB": null}, "structure": {"cell": {"a": 2.854, "c": 12.879}, "sites": [["V", "4f", "1/3", "2/3", 0.5881], ["Rh", "2c", "1/3", "2/3", 0.25], ["C", "2a", 0, 0, 0]], "relaxed_in": "r²SCAN", "starting_structure": "a calculated one, made by putting other elements into a structure from the Materials Project or the Crystallography Open Database and relaxing it with the learned potential PET-OMat"}, "ground_state": {"method": "r²SCAN", "program": "dft", "energy_above_hull_meV_per_atom": 14, "magnetic_order": "none"}, "notes_on_the_results": {"notes": ["Relaxing moves the nearest atoms: 6 V by 0.04 Å outwards.", "A learned potential (PET-OMat) gave DFT its first guess, and found no other low minimum by pushing the atoms around this vacancy.", "It came out with a moment of 1.6 μB, which isn't settled, since r²SCAN gives false moments to some non-magnetic metals."]}, "run_times": {"this_property": ["The learned potential PET-OMat, relaxations of a supercell with a vacancy (95 atoms, 1 defect position): 46 s on 16 vCPUs (AMD EPYC).", "r²SCAN relaxation in a fixed cell, 2 runs (3×3×3 k-mesh): 45 s (96 atoms, 4 steps) and 85 s (95 atoms, 5 steps) on 16 vCPUs.", "r²SCAN relaxation in a fixed cell (95 atoms, 3×3×3 k-mesh, spin-polarised, 3 steps): 6 s on one H100 GPU.", "r²SCAN single point, 2 runs (95 atoms, spin-polarised): 2.2 min (3×3×3 k-mesh) and 3.8 min (180 k-points) on 16 vCPUs.", "r²SCAN single point, 4 runs (95 atoms, 3×3×3 k-mesh, spin-polarised): 5 to 14 s each on one H100 GPU, summing to 36 s.", "r²SCAN single point, 2 runs (8 atoms): 3 s (324 k-points) and 16 s (2,160 k-points) on 4 vCPUs (Intel Xeon 6975P-C).", "Together these used 2.4 vCPU-hours and 42 s of an H100.", "Its runs, timed or not, include those on the perfect crystal, but not any shared ones behind its element's energy."]}}